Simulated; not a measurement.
{"material": "P4/mmm TiAl(110) on I4/mmm ZrAl₃(001)", "family": "joints between two conductors", "design": {"substrate": "ZrAl3", "film": "TiAl", "fit": 1}, "method": "One abrupt interface between two stoichiometric slabs in vacuum, at 0 K, with the film strained to the substrate. Indices are on the axes of each space group's standard setting. Each crystal was relaxed beforehand in r²SCAN+rVV10 in VASP. The learned potential PET-MAD ranked its faces and endings, and with D3 chose the arrangement, and but for magnetic metals and some other magnets set the film's thinning and inner displacements and each slab's far face, which DFT holds as they are. r²SCAN+rVV10 in our DFT code (PAW, 480 eV, dipole correction) relaxed up to 6 Å on each side of the interface, and the same atoms of each slab alone, for up to three pairs of endings. The values are those of the pair with the highest work of separation less the cost of its two cuts, which is the potential's less what the bare slabs gain in DFT.", "check_against_measurements": {"summary": "The works were compared with published values for 30 pairs. The 6 pairs of solid elements, whose values rest on estimated surface energies, were 0.27 J/m² off (root mean square), but the 24 of a metal on a carbide, nitride or boride, mostly measured as liquid drops and then raised by 28% (the median by which the solid metals' calculated surface energies exceed their liquids' measured surface tensions), were 1.3 J/m² too high on average, and their differences hardly beat predicting none (1.15 against 1.26 J/m²). The work functions of 41 faces, nearly all of elements, were 0.31 eV off, and 0.11 eV too low on average. Works between other compounds, and the distance, are unchecked. About a fifth of the library was added after this comparison: most of its magnets, ordered alloys and semimetals, every crystal of over 24 atoms, and those with Pr, Nd or a noble gas.", "properties": {"work of separation": {"bar": "missed, with an error in a change of 1.18 J/m², against a bar of 0.45 and 1.44 for predicting no change", "least_change_taken_as_resolved": "1.45 J/m²"}, "contact potential": {"bar": "missed, with an error in a change of 0.41 eV, against a bar of 0.30 and 0.82 for predicting no change", "least_change_taken_as_resolved": "0.45 eV"}}}, "warnings": ["Nothing tests how far the two crystals would react in time, or whether this interface could be grown. Other faces, endings or oxygen contents can give very different values."], "substrate": {"formula": "ZrAl3", "space_group": "I4/mmm", "lattice_lengths_A": [3.994, 3.994, 17.179], "face": "(001)", "cells_in_the_ending": 1, "outer_planes_before_relaxing": "Al₂, ZrAl at 2.2 Å", "on_the_relaxed_bare_face": "each element's outermost atom lies at a depth of 0.0 Å for Al and 2.1 Å for Zr", "bare_work_function_eV": 4.26}, "film": {"formula": "TiAl", "space_group": "P4/mmm", "lattice_lengths_A": [2.806, 2.806, 4.061], "face": "(110)", "cells_in_the_ending": 1, "outer_planes_before_relaxing": "TiAl, TiAl at 2.0 Å", "on_the_relaxed_bare_face": "each element's outermost atom lies at a depth of 0.0 Å for Al and 0.0 Å for Ti", "note": "The lattice lengths are the unstrained crystal's, and the bare levels the strained film's.", "bare_work_function_eV": 4.19}, "fit": "1 cell of TiAl(110) on 1 of ZrAl₃(001), with [001] along [010], in 16.0 Å² and 28 atoms; the film is strained by +0.6% and −1.7% in the plane and +0.6% along its normal", "values": {"work_of_separation_J_per_m2": 3.93, "shortest_distance_across_A": 2.73, "contact_potential_eV": -0.07}, "standard_errors": {}, "definitions": {"work_of_separation_J_per_m2": "The energy to part the interface into two relaxed slabs, with the film still strained.", "shortest_distance_across_A": "The shortest distance between an atom of the substrate and one of the film.", "contact_potential_eV": "The film's work function less the substrate's, on the bare faces that join."}, "search": ["the learned potential PET-MAD, with D3's dispersion, relaxed 32 placings of 2 pairs of endings, and has a work of separation of 4.25 J/m² for this one", "ZrAl₃ ends, before relaxing and in one cell of its face, in Al₂, ZrAl at 2.2 Å", "TiAl ends, before relaxing and in one cell of its face, in TiAl, TiAl at 2.0 Å", "TiAl's (110) is (100) on the fcc-like axes that are often used for it"], "other_endings": ["in the same DFT with ZrAl₃ ending in ZrAl, Al₂ at 2.2 Å, which ranks 0.33 J/m² behind: contact potential −0.04 eV and work of separation 3.61 J/m², with a bare work function of 4.23 eV for ZrAl₃ and Al–Al nearest across (its joined cell's furthest atom, of Zr, moved 0.06 Å)"], "bonding": "shortest distance across 2.73 Å (Ti–Al, the film's atom first); contacts within 1.17 times their covalent radii and 0.7 Å of both atoms' shortest: Ti–Al 25.1 per nm² at 2.73–2.75 Å, Al–Al 12.5 per nm² at 2.83 Å", "structure": {"cell_A": [[3.994, 0.0, 0.0], [0.0, 3.994, 0.0], [0.0, 0.0, 40.32]], "symbols": "Al Zr Al Al Zr Al Al Al Al Zr Al Al Zr Al Al Al Ti Al Ti Al Ti Al Ti Al Ti Al Ti Al", "substrate_atoms": 16, "positions_from_the_learned_potential_A": [[1.99, 2.0, 6.84], [3.99, 3.99, 7.01], [2.0, 0.0, 8.96], [0.0, 2.0, 8.96], [0.0, 3.99, 10.98], [2.0, 2.0, 11.15], [2.0, 3.99, 13.24], [3.99, 2.0, 13.24], [0.0, 0.0, 15.38], [2.0, 2.0, 15.49], [0.0, 1.99, 17.52], [2.0, 3.99, 17.51], [2.0, 1.99, 19.59], [0.0, 3.99, 19.55], [0.0, 1.99, 21.64], [2.0, 3.99, 21.65], [2.0, 3.98, 33.48], [0.0, 1.98, 33.48], [2.0, 1.98, 31.5], [0.01, 3.98, 31.54], [2.01, 3.98, 29.52], [0.01, 1.99, 29.52], [2.0, 1.99, 27.56], [0.01, 3.98, 27.54], [2.0, 3.98, 25.59], [0.01, 1.99, 25.56], [2.0, 1.99, 23.5], [0.0, 3.99, 23.63]], "relaxed_positions_A": [[1.99, 2.0, 6.84], [3.99, 3.99, 7.01], [2.0, 0.0, 8.96], [0.0, 2.0, 8.96], [0.0, 3.99, 10.98], [2.0, 2.0, 11.15], [2.0, 3.99, 13.24], [3.99, 2.0, 13.24], [0.0, 0.0, 15.38], [2.0, 2.0, 15.49], [0.0, 2.0, 17.52], [2.0, 3.99, 17.52], [2.0, 2.0, 19.61], [0.0, 3.99, 19.58], [0.0, 1.99, 21.69], [2.0, 3.99, 21.71], [2.0, 3.99, 33.59], [-0.0, 1.99, 33.58], [2.0, 1.99, 31.6], [0.0, 3.99, 31.64], [2.0, 3.99, 29.62], [0.0, 1.99, 29.63], [2.0, 1.99, 27.66], [0.0, 3.99, 27.63], [2.0, 3.99, 25.67], [0.0, 1.99, 25.64], [2.0, 1.99, 23.57], [0.0, 3.99, 23.71]], "largest_force_eV_per_A": 0.009}, "run_times": ["structure search with the learned potential PET-MAD and D3 (28 atoms): 83 s on 16 vCPUs (AMD EPYC).", "r²SCAN+rVV10 relaxation of a slab in our DFT code, 5 runs (12 to 28 atoms): 13 to 54 s each on 16 vCPUs (AMD EPYC, Intel Xeon).", "r²SCAN+rVV10 single point of a slab in our DFT code, 5 runs (12 to 28 atoms): 7 to 41 s each on 16 vCPUs (AMD EPYC, Intel Xeon)."]}